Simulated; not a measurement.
{"reaction": "[PtCl₃(OH)(H₂O)₂] + Cl⁻ + H⁺ ⇌ [PtCl₄(H₂O)₂] + H₂O", "what": "Exchange of hydroxide, oxide or water for Cl⁻, and a proton, to give Pt(IV) with 4 × chloride, at a net charge of 0", "ligand": {"name": "chloride", "as_a_neutral_molecule": "HCl", "SMILES_without_its_movable_protons,_and_with_its_donors_numbered": "[Cl-:1]"}, "about": "An equilibrium in water at 25 °C and infinite dilution, of the sort that decides what wet etches, cleans and polishes dissolve and keep in solution. A complex here has one central atom, and is given in its lowest form found, with whatever number of bound waters that has. Ions and ligands are crossed to fill series, so many of these species would really precipitate, polymerise or react further, or form too slowly to be seen, and none of that is considered.", "series": ["Exchange of hydroxide, oxide or water for Cl⁻, and a proton, to give M(IV) with 4 × chloride, at a net charge of 0", "Exchange of hydroxide, oxide or water for L, with a charge of −1, and a proton, to give Pt(IV) with 4 × L, at a net charge of 0", "Exchange of hydroxide, oxide or water for Cl⁻, and a proton, to give Pt(IV) with n × chloride, at a net charge of 0", "Exchange of hydroxide, oxide or water for Cl⁻, and a proton, to give Pt(IV) with 4 × chloride, at a net charge of q"], "method": {"solvent": "There are two models of the water, both inside a continuum. The fuller one gives each solute 12 explicit outer waters, beyond any that are bound to its centre. The other has no outer waters. The continuum has no hydrogen bonds, and hydrates small or highly charged ions too weakly, so without outer waters a reaction that neutralises charge is often too favourable by many powers of ten.", "structures": "The learned potential OrbMol-v2, with a cheap continuum and corrections from DFT, searched the number of bound waters, the donors, the protons' places, the shape and the conformation. The lowest forms were then relaxed in B3LYP-D4 by PySCF, in C-PCM water with SMD's radii, with def2-SVP on H to F, def2-TZVP on heavier atoms (less the main groups' f functions), and diffuse functions on N, chalcogens and halogens. They were ranked by their free energy in ωB97M-V, the main method, less 8 kJ/mol for each bound water, which is our estimate of its gain from outer waters. The lowest was given outer waters, as were any close second and any likely form with one or two more bound waters, which may last only among outer ones. The lowest of those was then taken, by that method and the potential's vibrations, or by DFT's own where those were in doubt. It's used in every method. The model with no outer waters uses the form from which that cluster was begun, which needn't be its own lowest. Except under its clusters, a species is described below as it is with no outer waters.", "outer_waters": "The learned potential searched about 250 arrangements of the outer waters on that form, and B3LYP-D4 relaxed the whole of the likeliest cluster in which the solute keeps its protons and ligands. Its vibrations are from one-sided differences of DFT's forces, less the potential's estimate of their anharmonic error. A solute X has the chemical potential of X(H₂O)₁₂, less that of (H₂O)₁₂ at a twelfth of the liquid's concentration. One minimum so stands for the liquid's many arrangements. Bound waters may come off as it relaxes, which leaves more than 12 outer ones, and those further ones are subtracted at water's own chemical potential. The solute's conformation isn't searched again among the waters, so it may keep an inner hydrogen bond that they would really open. A free ligand, or an ion with only water's ligands, usually has the mean of two or three independent searches. Any CCSD(T) value with outer waters is ωB97M-V's, plus what CCSD(T) changes in the reaction without them, in which each proton is for this counted as H₃O⁺ less H₂O. There is none if a species has another form among the waters.", "free_energies": "All methods share the terms for nuclear motion: a rigid rotor with B3LYP-D4's unscaled harmonic vibrations, from differences of its forces, with Grimme's free-rotor entropy for modes under about 100 cm⁻¹. Small imaginary wavenumbers, which waters' nearly free turns often give, count as real. The terms include the spin's multiplicity and the symmetry number, which for a complex and its clusters is that of its donors on the nearest ideal polyhedron, halved if it's chiral and its ligand isn't. A linear complex has the whole molecule's, if that is larger. Other forms, conformers and orbital degeneracy aren't counted. Solutes are at 1 mol/L, and water is the pure liquid.", "energies": "Final energies are single points by PySCF, in the def2-TZVPD basis with density fitting, in SMD's continuum of water at 25 °C, with SMD18's radii for Br and I and at least 2 Å for each metal. Elements past Kr have def2's scalar-relativistic core potentials, and there is no other relativity, no spin–orbit coupling and no counterpoise correction. The second continuum is C-PCM, with 1.2 times the van der Waals radii (1.32 Å for H, and at least 2.4 Å for metals) and no surface tensions. The values in a vacuum are on the same structures. There most ions with two or more negative charges don't bind their last electrons, which only the basis holds in. CCSD(T) is a composite estimate of its basis limit in a vacuum, with ωB97M-V's solvation energy added: Hartree–Fock in quadruple zeta, MP2's correlation extrapolated from triple and quadruple zeta (both by PySCF), and Psi4's DLPNO-CCSD(T) less its local MP2 in triple zeta, with its normal cut-offs, but for a tight one on pairs and looser ones on triples. The bases are jun-cc-pV(n+d)Z for H, B to F and Al to Cl, cc-pwCVnZ for the d block, and aug-cc-pwCVnZ less its highest diffuse shell for the heavier p block, with core potentials from Cu on. The d block's outer cores and the heavier p block's d shells are correlated, and other cores are frozen. On 14 small reactions of ours, the local approximation was 0.014 eV (0.6% of their mean size) from canonical CCSD(T) on average, and at most 0.04 eV (3%), and bound every complex a little too weakly.", "water": "With outer waters, a water molecule's chemical potential is the step from (H₂O)₁₂ to (H₂O)₁₃, by the means of about 16 searches of each. Without them, it's that of one molecule in the continuum, at 55.34 mol/L.", "protons": "With outer waters, the proton's chemical potential is calculated, as the step from (H₂O)₁₂ to H⁺(H₂O)₁₂. Without them it isn't calculated: its hydration free energy is −1112.5 kJ/mol, which Tissandier and colleagues derived from measurements (as given by Kelly, Cramer and Truhlar, J. Phys. Chem. B 111, 408).", "properties": "Charges, spins and Wiberg's bond orders are of ωB97M-V's orbitals in SMD, in intrinsic atomic orbitals that are built on the free atoms' Hartree–Fock orbitals. The frontier levels are that calculation's too, where the lowest empty one is often a diffuse state, and the dipole is about the centre of mass.", "tests": "Of 464 species that were searched again with twice the starts, 13 came out over 14 kJ/mol lower with outer waters, which is 2.5 powers of ten in a constant, and 13 as much higher. The largest fall was 25 kJ/mol. Of 925 searches of outer waters on ions that had several, 1 ended over 25 kJ/mol above their middle one, or the lower of two. Such a stray is left out, but wouldn't be noticed in a complex with a ligand, which nearly always has only one. In 189 reactions with no outer waters, ωB97M-V/def2-QZVPPD was 2.9 kJ/mol from the main method on average (4.2% of their free energies' mean size). In 189 reactions with no outer waters, ωB97M-V by Psi4 was 0.9 kJ/mol from the main method on average (1.3% of their free energies' mean size).", "runs": "The runs below include those on rival forms, whose warnings needn't apply to the forms that are used."}, "results": [{"model": "with 12 outer waters", "equation": "[PtCl₃(OH)(H₂O)₂] + Cl⁻ + H⁺ ⇌ [PtCl₄(H₂O)₂] + H₂O", "known_error": "We found too few measured constants of this sort to check it. As a rough guide, this is the check of our binding constants. Against 553 binding constants that were measured, or follow from measured constants, ωB97M-V's values with 12 outer waters were 2.5 powers of ten off on average (50% of their mean size), with a mean error of +1.8.", "scatter": "Independent searches of one solute's outer waters scatter by about 6 kJ/mol, which here is a standard deviation of about 1.5 in the value.", "log₁₀ K of exchange": {"ωB97M-V": 3.8, "PBE0-D3(BJ)": 2.9, "r²SCAN-D4": 1.6, "CCSD(T)": 6.0}, "agreement": "The 4 methods agree in sign, and span 4.4, or 116% of ωB97M-V's value. They share the structures and the model of the water, whose errors aren't in that spread."}, {"model": "with no outer waters", "equation": "[PtCl₃(OH)(H₂O)₂] + Cl⁻ + H⁺ ⇌ [PtCl₄(H₂O)₂] + H₂O", "known_error": "We found too few measured constants of this sort to check it. As a rough guide, this is the check of our binding constants. Against 553 binding constants that were measured, or follow from measured constants, ωB97M-V's values with no outer waters were 9.3 powers of ten off on average (185% of their mean size), with a mean error of +9.3.", "log₁₀ K of exchange": {"ωB97M-V": 9.3, "PBE0-D3(BJ)": 12.5, "r²SCAN-D4": 10.6, "LC-ωPBE-D3(BJ)": 12.4, "CCSD(T)": 13.2}, "agreement": "The 5 methods agree in sign, and span 3.9, or 42% of ωB97M-V's value. They share the structures and the model of the water, whose errors aren't in that spread.", "in_another_continuum": {"ωB97M-V in C-PCM": 5.0}}], "free_energy's_parts_kJ_per_mol": {"ωB97M-V energy in a vacuum": -1424.3, "ωB97M-V SMD solvation": 216.3, "the protons' cited hydration": 1112.5, "B3LYP-D4 nuclear motion, with spin and symmetry": 42.7, "total with no outer waters": -52.9, "ωB97M-V change to the model with outer waters": 31.3, "total with 12 outer waters": -21.6}, "species": [{"species": "[PtCl₃(OH)(H₂O)₂]", "spin": "singlet", "spins_tried": ["singlet"], "coordination_number": 6, "shape": "octahedral", "opposite_each_other": ["Cl and Cl", "Cl and H₂O", "H₂O and OH"], "bonds_to_the_centre": [{"donor": "Cl", "B3LYP-D4_lengths_Å": [2.297, 2.352, 2.354], "ωB97M-V_bond_orders": [0.64, 0.47, 0.48]}, {"donor": "OH", "B3LYP-D4_lengths_Å": [1.963], "ωB97M-V_bond_orders": [0.64]}, {"donor": "H₂O", "B3LYP-D4_lengths_Å": [2.112, 2.118], "ωB97M-V_bond_orders": [0.27, 0.27]}], "ωB97M-V_charges_e": {"Pt": 1.43, "Cl, on average": -0.47, "H₂O, on average": 0.21, "OH": -0.44}, "most_positive_proton": {"on": "O", "ωB97M-V_charge_e": 0.452, "B3LYP-D4_bond_length_Å": 0.976}, "ωB97M-V_levels_eV": {"highest filled": -10.37, "lowest empty": -1.509}, "ωB97M-V_dipole_D": 9.29, "ωB97M-V_SMD_solvation_energy_kJ_per_mol": -120.3, "CCSD_T1_diagnostic": 0.0164, "B3LYP-D4_zero_point_energy_kJ_per_mol": 180.7, "symmetry_number": 1, "searched": {"relaxations by the learned potential": 352, "constitutions ranked by DFT": 8, "forms that DFT began to relax": 11}, "its_clusters_with_outer_waters": [{"hydrogen_bonds_given_to_the_outer_waters": 4, "hydrogen_bonds_taken_from_them": 4, "ωB97M-V_charge_on_them_e": 0.28, "B3LYP-D4_bonds_to_the_centre_Å": {"Cl": [2.326, 2.351, 2.358], "OH": [1.984], "H₂O": [2.064, 2.071]}, "ωB97M-V_chemical_potential_less_that_with_no_outer_waters_kJ_per_mol": -29.1}]}, {"species": "Cl⁻", "spin": "singlet", "ωB97M-V_most_negative_donor's_charge_e": -1.0, "ωB97M-V_levels_eV": {"highest filled": -8.9, "lowest empty": 2.17}, "ωB97M-V_dipole_D": 0.0, "ωB97M-V_SMD_solvation_energy_kJ_per_mol": -269.7, "CCSD_T1_diagnostic": 0.0066, "B3LYP-D4_zero_point_energy_kJ_per_mol": 0.0, "symmetry_number": 1, "its_clusters_with_outer_waters": [{"hydrogen_bonds_given_to_the_outer_waters": 0, "hydrogen_bonds_taken_from_them": 4, "ωB97M-V_charge_on_them_e": -0.25, "ωB97M-V_chemical_potential_less_that_with_no_outer_waters_kJ_per_mol": -32.2}, {"hydrogen_bonds_given_to_the_outer_waters": 0, "hydrogen_bonds_taken_from_them": 4, "ωB97M-V_charge_on_them_e": -0.27, "ωB97M-V_chemical_potential_less_that_with_no_outer_waters_kJ_per_mol": -30.5}, {"hydrogen_bonds_given_to_the_outer_waters": 0, "hydrogen_bonds_taken_from_them": 4, "ωB97M-V_charge_on_them_e": -0.26, "ωB97M-V_chemical_potential_less_that_with_no_outer_waters_kJ_per_mol": -31.9}]}, {"species": "[PtCl₄(H₂O)₂]", "spin": "singlet", "spins_tried": ["singlet"], "coordination_number": 6, "shape": "octahedral", "opposite_each_other": ["Cl and Cl", "Cl and H₂O", "Cl and H₂O"], "bonds_to_the_centre": [{"donor": "Cl", "B3LYP-D4_lengths_Å": [2.296, 2.296, 2.353, 2.353], "ωB97M-V_bond_orders": [0.65, 0.65, 0.48, 0.48]}, {"donor": "H₂O", "B3LYP-D4_lengths_Å": [2.117, 2.118], "ωB97M-V_bond_orders": [0.26, 0.26]}], "ωB97M-V_charges_e": {"Pt": 1.31, "Cl, on average": -0.44, "H₂O, on average": 0.22}, "most_positive_proton": {"on": "O", "ωB97M-V_charge_e": 0.452, "B3LYP-D4_bond_length_Å": 0.977}, "ωB97M-V_levels_eV": {"highest filled": -10.474, "lowest empty": -1.67}, "ωB97M-V_dipole_D": 14.37, "ωB97M-V_SMD_solvation_energy_kJ_per_mol": -142.9, "CCSD_T1_diagnostic": 0.0158, "B3LYP-D4_zero_point_energy_kJ_per_mol": 147.1, "symmetry_number": 2, "searched": {"relaxations by the learned potential": 352, "constitutions ranked by DFT": 7, "forms that DFT began to relax": 8}, "B3LYP-D4_harmonic_wavenumbers_cm⁻¹": "74i 49i 129 132 137 141 155 159 186 190 196 316 325 359 360 402 410 644 666 784 804 1572 1584 3667 3670 3740 3740", "B3LYP-D4_atoms_Å": "Pt 0.000 0.000 0.000; Cl -2.270 -0.103 -0.327; Cl 0.047 2.282 -0.574; Cl 0.064 -2.242 0.712; Cl 0.391 -0.615 -2.177; O -0.353 0.563 2.011; O 2.091 0.105 0.313; H 0.044 -0.069 2.641; H 2.388 -0.510 1.011; H 2.367 0.995 0.607; H 0.036 1.433 2.225", "its_clusters_with_outer_waters": [{"hydrogen_bonds_given_to_the_outer_waters": 4, "hydrogen_bonds_taken_from_them": 3, "ωB97M-V_charge_on_them_e": 0.34, "B3LYP-D4_bonds_to_the_centre_Å": {"Cl": [2.315, 2.318, 2.359, 2.36], "H₂O": [2.073, 2.084]}, "ωB97M-V_chemical_potential_less_that_with_no_outer_waters_kJ_per_mol": -31.4}], "the_first_cluster's_B3LYP-D4_atoms_Å": "Pt 0.000 0.000 0.000; Cl -1.778 -1.255 0.789; Cl -1.420 1.857 -0.316; Cl 1.477 -1.809 0.337; Cl -0.406 -0.693 -2.175; O 0.384 0.575 1.954; O 1.591 1.150 -0.699; H 1.380 0.750 2.133; H 2.503 0.871 -0.356; H 1.506 2.129 -0.429; H -0.099 1.418 2.250; O -0.640 2.785 2.868; H -1.176 3.211 2.180; H 0.212 3.280 2.876; O 3.017 -1.860 -2.648; H 2.867 -0.942 -2.980; H 2.351 -1.966 -1.945; O 3.828 5.604 2.499; H 3.864 5.594 1.511; H 4.719 5.353 2.787; O 5.116 -1.515 -0.940; H 5.934 -1.341 -1.429; H 4.427 -1.691 -1.633; O 1.959 3.610 2.663; H 2.657 4.308 2.730; H 2.409 2.739 2.751; O 2.842 1.002 2.566; H 3.400 0.808 1.777; H 3.018 0.301 3.246; O 1.518 3.642 0.015; H 1.613 3.639 1.010; H 0.646 4.028 -0.163; O 3.608 5.480 -0.253; H 2.882 4.816 -0.288; H 4.346 5.073 -0.731; O 4.027 0.682 0.139; H 4.478 -0.125 -0.240; H 4.568 1.441 -0.130; O 2.982 -0.994 4.391; H 2.012 -1.187 4.358; H 3.156 -0.710 5.301; O 0.286 -1.411 3.998; H 0.160 -0.756 3.279; H -0.282 -1.101 4.719; O 2.541 0.782 -3.382; H 2.111 1.011 -2.533; H 3.365 1.293 -3.386"}], "run_times": ["a search by a learned potential (OrbMol-v2, with a cheap continuum), with single points by B3LYP-D4 in C-PCM water in PySCF, 3 runs (3 to 15 atoms): 18 to 106 s each on 8 vCPUs (AMD EPYC, Intel Xeon).", "relaxation of the likeliest forms by B3LYP-D4 in C-PCM water, in PySCF, 4 runs (11 to 15 atoms): 85 to 586 s each on 8 vCPUs (AMD EPYC, Intel Xeon).", "a search by a learned potential (OrbMol-v2, with a cheap continuum), with single points and forces by B3LYP-D4 in C-PCM water in PySCF, 2 runs (14 to 15 atoms): 148 to 174 s each on 8 vCPUs (AMD EPYC, Intel Xeon).", "relaxation of the likeliest forms by B3LYP-D4 in C-PCM water, in PySCF (3 atoms): 17 s on 4 vCPUs (AMD EPYC).", "vibrations by B3LYP-D4 in C-PCM water, in PySCF (3 atoms): 5 s on 4 vCPUs (AMD EPYC).", "def2-TZVPD single points in PySCF, in four functionals in SMD water, and in ωB97M-V also in C-PCM and a vacuum, 10 runs (1 to 12 atoms): 9 to 372 s each on 4 vCPUs (AMD EPYC, Intel Xeon).", "vibrations by B3LYP-D4 in C-PCM water, in PySCF, 2 runs (11 to 12 atoms): 135 to 144 s each on 16 vCPUs (AMD EPYC).", "a search of outer waters by a learned potential (OrbMol-v2, with a cheap continuum), 5 runs (37 to 48 atoms): 419 to 976 s each on 32 vCPUs (AMD EPYC).", "relaxation with outer waters by B3LYP-D4 in C-PCM water, in PySCF, 5 runs (37 to 48 atoms): 310 to 910 s each on 16 vCPUs (AMD EPYC, Intel Xeon).", "vibrations with outer waters by B3LYP-D4 in C-PCM water, in PySCF, 7 runs (37 to 48 atoms): 642 to 2,251 s each on 32 vCPUs (AMD EPYC, Intel Xeon).", "def2-TZVPD single points in PySCF, in three functionals in SMD water, 2 runs (47 to 48 atoms): 1,211 to 1,237 s each on 16 vCPUs (AMD EPYC, Intel Xeon).", "single point by B3LYP-D4 in C-PCM water, in PySCF (1 atoms): 11 s on 4 vCPUs (AMD EPYC).", "def2-TZVPD single points in PySCF, in three functionals in SMD water, 3 runs (37 atoms): 535 to 639 s each on 8 vCPUs (AMD EPYC, Intel Xeon)."]}